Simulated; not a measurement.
{"formula": "Ag5BiSe4", "space_group": "C2/m", "property": "orbital make-up of the electronic states", "method": {"name": "r²SCAN, with Löwdin's projections of the states", "program": "our DFT code", "known_error": "In our tests on 61 crystals, our DFT code and VASP agreed within 0.05 eV on a centre and 1 point on a share nine times in ten, but another choice of orbitals often changes a share by 10 to 60% of itself, and typically moves a centre by 0.1 eV, or by 0.3 for an early metal's d and 0.7 for a metal's p."}, "notes": ["Our DFT code projects the states on free atoms' orbitals, made orthogonal by Löwdin's method, and our own script averages over energy, so counts and shares are approximate.", "A shell's centre is the mean energy of the middle 80% of its filled states, over all its element's atoms, and its marks are the means around their 10% and 90% points. Its count includes its share of the bonds, so a formally empty shell has one too.", "Energies are from the valence-band top, and states are counted down to −12 eV, or −17 for Bi 6s, Bi 6p and Se 4p. A shell may have gaps between its marks, so its centre is a mean and needn't be a level. Weight in a distant band can pull a mark far out, and the centre too.", "The shares of the highest filled and the lowest empty state are means over any states that are degenerate with them. Those within 0.3 eV can differ, since a flatter band nearby can outweigh that state.", "These states are calculated without spin–orbit coupling, which would split Bi 6p and Se 4p, and could mix or swap the make-up of the band edges.", "The remaining notes are on the crystal's structure and ground state.", "r²SCAN puts Cu's and Ag's filled d levels too high, so such a compound's gap is typically 0.6 to 1.1 eV too narrow, and can close."], "caution": "Some of these results are doubtful; see the notes after them.", "structure": {"cell": {"a": 17.006, "b": 4.129, "c": 6.738, "beta": 103.32}, "sites": [["Ag", "2a", 0, 0, 0], ["Ag", "4i", 0.2994, 0, 0.8286], ["Ag", "4i", 0.3055, 0, 0.3998], ["Bi", "2c", 0, 0, 0.5], ["Se", "4i", 0.1494, 0, 0.8349], ["Se", "4i", 0.4367, 0, 0.7331]], "relaxed_in": "r²SCAN", "starting_structure": "a calculated one from the Alexandria database"}, "values": {"filled_shells": {"Ag 4d": {"electrons_per_atom": 9.8, "centre_eV": -4.17, "lower_mark_eV": -5.2, "upper_mark_eV": -2.8}, "Bi 6s": {"electrons_per_atom": 2.0, "centre_eV": -10.92, "lower_mark_eV": -14.3, "upper_mark_eV": -4.3}, "Bi 6p": {"electrons_per_atom": 2.3, "centre_eV": null, "lower_mark_eV": null, "upper_mark_eV": -1.7}, "Se 4p": {"electrons_per_atom": 4.8, "centre_eV": -3.07, "lower_mark_eV": -5.6, "upper_mark_eV": -0.8}}, "shares_within_0.3_eV_of_the_valence_band_top_percent": {"Se 4p": 70, "Ag 4d": 18, "Bi 6s": 6, "Bi 6p": 2, "the rest": 4}, "shares_within_0.3_eV_of_the_conduction_band_bottom_percent": {"Se 4p": 30, "Bi 6p": 11, "Ag 4d": 10, "Bi 6s": 1, "the rest": 47}, "shares_of_the_highest_filled_state_percent": {"Se 4p": 72, "Ag 4d": 18, "Bi 6s": 7, "the rest": 2}, "shares_of_the_lowest_empty_state_percent": {"Se 4p": 21, "Bi 6p": 18, "Ag 4d": 9, "Bi 6s": 1, "the rest": 51}}, "ground_state": {"method": "r²SCAN", "program": "our DFT code", "energy_above_hull_meV_per_atom": 68, "magnetic_order": "none"}, "notes_on_the_results": {"notes": ["Part of Bi 6p lies far down, among the s bands, which pull its lower mark down to −11.2 eV, and can pull its centre too, which comes out at −4.59 eV, so neither is given as a value.", "The rest of the states lies in shells that aren't named, such as most elements' outer s, or in no orbital, as between the atoms. At the conduction-band bottom it is so large that the named shells are a poor description. Most metals' empty p shells aren't projected on, so their neighbours' counts and shares take in part of that weight.", "The remaining notes are on the crystal's structure and ground state.", "The crystal's relaxation moved far from the starting structure."]}, "run_times": {"this_property": ["Our DFT code, r²SCAN single point with density of states (10 atoms, 245 k-points, 1,764-point k-mesh for the density of states): 44 s on 16 vCPUs (AMD EPYC)."]}}